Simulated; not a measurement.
{"formula": "LaP6N12H4", "space_group": "Aem2", "property": "relaxed structure and formation energy", "method": {"name": "r²SCAN", "program": "dft", "known_error": "On compounds other than oxides and halides in our tests, it missed measured formation enthalpies by 0.06 eV per atom and volumes by 1.6% on average. Its competing phases and elements may have used any of our builds. Put on one zero, their energies agreed within 0.13 meV per atom in nine of ten, but about one magnetic run in fifty ended in another state."}, "notes": ["A learned potential took the relaxation's first steps, and DFT finished it. No distortion of lower symmetry was looked for, except any that an order of spins or orbitals brings, so the crystal may be unstable against one.", "The hull is built from a list of measured and predicted phases of these elements, in the same method. Most of those were relaxed by a learned potential and then loosely by DFT, which in a few left the potential's cell as it was.", "A label such as P1 counts that element's sites, in the structure's order.", "r²SCAN can choose the wrong magnetic order, or give one to a crystal that really has none."], "caution": "Some of these results are doubtful; see the notes after them.", "values": {"formation_energy_eV_per_atom": -0.627, "energy_above_hull_meV_per_atom": 48, "cohesive_energy_eV_per_atom": 4.59, "band_gap_eV": 0.67, "gap_is_direct": false, "least_direct_gap_eV": 0.93, "density_g_per_cm3": 3.34, "volume_Å3_per_atom": 10.75, "magnetic_order": "ferromagnetic", "kind_of_order_is_decided_in_this_method": false, "net_moment_μB_per_formula_unit": 1.0, "dimensions_of_bonding": 3, "is_polar": true, "nearest_neighbours_Å": {"N–H": 1.02, "P–N": 1.59, "La–N": 2.59}, "neighbours": {"La": "8 N at 2.59 to 3.10 Å", "P1, P2 and P3": "4 N at 1.59 to 1.71 Å", "N1 and N6": "2 P at 1.60 to 1.61 Å (125 to 128° apart) and 1 La at 2.59 to 2.74 Å", "N2 and N5": "1 H at 1.02 to 1.03 Å and 2 P at 1.66 to 1.71 Å (P–N–P 127 to 131°)", "N3": "2 P at 1.61 and 1.62 Å (122° apart) and 2 La at 2.90 and 3.10 Å", "N4": "2 P at 1.59 and 1.61 Å (134° apart)", "H1": "1 N at 1.02 Å, facing 1 N at 2.51 Å (N–H···N 120°)", "H2": "1 N at 1.03 Å, facing 1 N at 2.04 Å (N–H···N 167°)"}, "shortest_distances_of_other_pairs_Å": {"La–P": 3.41}, "lowest_mixture_of_other_formulas": [{"formula": "PN2H", "space_group": "P2_12_12_1", "share_of_atoms": 0.696, "formation_energy_eV_per_atom": -0.476, "structure_is_from": "the Materials Project"}, {"formula": "La2P3N7", "space_group": "C2/c", "share_of_atoms": 0.261, "formation_energy_eV_per_atom": -1.26, "structure_is_by_analogy": true}, {"formula": "P3N5", "space_group": "C2/c", "share_of_atoms": 0.035, "formation_energy_eV_per_atom": -0.421, "structure_is_from": "the Materials Project"}, {"formula": "P", "share_of_atoms": 0.009}], "energy_above_that_mixture_meV_per_atom": 48}, "structure": {"cell": {"a": 8.642, "b": 23.431, "c": 4.882}, "sites": [["La", "4c", 0.2158, 0.25, 0], ["P", "8d", 0.0885, 0.1447, 0.4269], ["P", "8d", 0.2725, 0.0351, 0.3908], ["P", "8d", 0.4142, 0.1535, 0.4394], ["N", "8d", 0.0613, 0.1582, 0.1065], ["N", "8d", 0.1148, 0.0728, 0.4666], ["N", "8d", 0.2446, 0.1764, 0.5259], ["N", "8d", 0.283, 0.0215, 0.069], ["N", "8d", 0.4093, 0.0817, 0.4698], ["N", "8d", 0.446, 0.1746, 0.1296], ["H", "8d", 0.0138, 0.0528, 0.4177], ["H", "8d", 0.4823, 0.0637, 0.9753]], "relaxed_in": "r²SCAN", "before_relaxation": {"source": "a guess, made by putting other elements into another crystal's structure, and relaxing or resizing it with learned potentials", "space_group": "Fmm2", "cell": {"a": 8.655, "b": 22.736, "c": 4.93}, "sites": [["La", "4a", 0, 0, 0], ["P", "8c", 0, 0.2149, 0.4418], ["P", "16e", 0.1636, 0.0985, 0.4934], ["N", "8c", 0, 0.0712, 0.5878], ["N", "8c", 0, 0.2264, 0.1192], ["N", "16e", 0.1495, 0.1717, 0.5254], ["N", "16e", 0.1962, 0.0769, 0.1844], ["H", "16e", 0.2445, 0.1919, 0.0183]]}}, "notes_on_the_results": {"notes": ["The crystal's relaxation began in space group Fmm2 with 23 atoms in the primitive cell, and didn't keep that symmetry.", "Through its 8 N, La shares edges with 2 La and 4 P, and corners with 8 P. Through their 4 N, P1 and P3 each share an edge with 1 La, and corners with 2 La and 4 P (P–N–P 122 to 131°). Through its 4 N, P2 shares corners with 4 P (P–N–P 127 to 134°).", "The formation energy is relative to double hcp La, black P (measured enthalpies usually start from red P or else from white P, which lies higher), N₂ molecules and H₂ molecules.", "Another structure of this formula, one built by analogy with a form of SrP₆N₁₂H₄, in space group Fmm2, lies 8 meV per atom above the crystal.", "The magnetic order is undecided, since the lowest states are too close to rank with confidence.", "The gap depends on the order: in r²SCAN and on the same k-points, another state, with opposed spins and no net moment, has a gap that is 0.07 eV wider.", "The band gap runs from the top of the valence bands at the zone-boundary point k = (0.5, 0, 0) in the majority spin to the bottom of the conduction bands at the zone-boundary point k = (0, 1, 0) in the other. The least direct gap within one spin lies at the zone-boundary point k = (0.5, 0, 0). Here k is in the reciprocal axes of the conventional cell.", "Where a spin is spread over several atoms, as here, the gap in r²SCAN was typically about half of HSE06's in our tests."]}, "run_times": {"relaxation_and_ground_state": ["The learned potential PET-MAD, first guess at the structure, which DFT may not use (23 atoms): 17 s on 4 vCPUs (Intel Xeon).", "r²SCAN single point, 2 runs (23 atoms): 18 s (36 k-points, spin-polarised) and 19 s (160 k-points, light settings) on 4 vCPUs (Intel Xeon).", "r²SCAN single point, 14 runs (spin-polarised): from 8 s (23 atoms, 160 k-points, light settings) to 4.3 min (46 atoms, 288 k-points) on 16 vCPUs, summing to 15 min.", "r²SCAN relaxation, 3 runs (spin-polarised): from 85 s (23 atoms, 243 k-points, 8 steps) to 2.5 min (92 atoms, 20 k-points, 10 steps) on 16 vCPUs (Intel Xeon), summing to 5.9 min.", "r²SCAN single point with band energies, 2 runs (46 atoms, 135 k-points, spin-polarised): 57 s (bands at 67 k-points) and 1.9 min (bands at 27 k-points) on 16 vCPUs.", "Together these used 6.4 vCPU-hours."]}}